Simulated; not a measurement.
{"defect": "a vacancy of O", "passivant": "Cl", "place": "0.1 Å into the In₀.₅Ga₀.₅As from interface 1, the upper cation-terminated (001) face of In₀.₅Ga₀.₅As under Al₂O₃", "stack": "Al₂O₃ on cation-terminated In₀.₅Ga₀.₅As(001)", "series": ["the passivants of one O vacancy (at O106, a vacancy of O) in a stack of Al₂O₃ on cation-terminated In₀.₅Ga₀.₅As(001), by the passivant"], "model": "The clean cell has 262 atoms and is 11.8 × 11.7 Å in the plane. It repeats 19 Å of In₀.₅Ga₀.₅As and 13 Å of amorphous Al₂O₃, with no vacuum. The cell is a periodic stack of 19 Å of In₀.₅Ga₀.₅As(001), at its own r²SCAN lattice in the plane, and 13 Å of amorphous Al₂O₃, of about 3.2 g/cm³. The alloy is ordered, with In and Ga in alternate planes that are normal to the interface. The channel's two faces have 19 In–O, 14 Ga–O and 2 Ga–H bonds. The film has just enough oxygen to close every shell. The learned potentials NEP89 and PET-MAD melted the film and cooled it over about 140 ps, with restraints that kept the faces' chosen bonds, the layers and a small dipole, and kept it from crystallising. It was chosen from several such quenches for a clean gap and a weak field in the channel, in r²SCAN. r²SCAN made and undid 12 defects in it, to let it settle, and relaxed its atoms and its period. A real interface has many local structures, and this is only one model. The disorder of so small a cell leaves a built-in field of about 0.5 V/nm in the film, in HSE06, which shifts its levels with depth.", "method": "Plane-wave PAW DFT in our DFT code, with waves that fade out about a cutoff of 510 eV and end at 561, the one k-point (¼, ¼, ¼) and 0.01 eV of Gaussian smearing. The meta-GGA r²SCAN and the screened hybrid HSE06 each relaxed all the atoms, at a fixed lattice. The learned potential PET-MAD, which knows no charge, relaxed 52 starts of the bare defect and 94 with the passivant, and proposed their forms. Rough neutral single points, and then the relaxed states' orbitals, suggested which charges could be stable with the Fermi level between about -1.6 and 2.5 eV on HSE06's scale below. No charge past ±4 was tried, nor past ±2 in a cell that differs from the clean one only by an O atom or an added H. r²SCAN relaxed the likeliest forms, and any that were built by rule, with the charge +2, +1, 0, −1 or −2 when bare and +1, 0 or −1 with the passivant. In each charge that the bare defect or the passivated one held, it also relaxed any new form among the lowest two that another learned potential found from those forms and 32 or more distortions. For the bare and the passivated defect that search had two rounds, whose starts and forms are counted together, repeats included. The second had more and other distortions, and handed up to twice as many forms to r²SCAN. HSE06 relaxed the lowest of them, and further starts. Each charge's lowest state was then solved again with a free spin and a search for lower electronic states. A charge counts only if it stays at the defect, and its periodic images are removed by this study's own solution of Komsa and Pasquarello's model for layered dielectrics. The single points are only of the charges that HSE06 holds. So small a cell can't show a shallow level. A layer's band edges are calculated apart, in the same functional on a k-mesh, and lined up by the potential at its inner atoms. They are the bulk material's, and lack a thin layer's confinement, though a monolayer's are those of the lone sheet. A crystal's have r²SCAN's shift from spin–orbit coupling, which nothing else has, and a glass's lie in the tails of its bands. No energy has vibrations or temperature.", "known_errors": "Against 10 measured activation energies of H₂'s reaction with dangling bonds and of the H's loss, with zero-point terms, HSE06 was 0.35 eV off on average (16% of their size). That missed our marks, but beat predicting no change between like cases. The others' mean misses were: HISS 0.36 eV (17%), r²SCAN 0.39 eV (18%). At the Si and Ge of a channel, its barriers counted from H₂ in the gas were on average 0.33 eV too low (21%), and its energies to free an H atom 0.48 eV too high (18%). Some of the measured barriers count from H₂ dissolved in the oxide, which could move that first error by 0.1 eV (6%) either way. Those are all in Si, SiGe, SiC or SiO₂, and no other material's, passivant's or step's energy was checked. r²SCAN's anharmonic X–H stretches were on average 2.6% from 12 measured ones, some of them on free surfaces. That failed our check, as it did no better between like cases than predicting no change. Against 10 measured levels of dangling bonds at Si and SiC under SiO₂, HSE06 was 0.58 eV off on average (28% of the gap). That failed our check, as it did no better between like cases than predicting no change. On Si its +1/0 levels were on average 0.31 eV too low (28%), and its 0/−1 levels 0.13 eV too high (12%). On SiC those of a C adatom over a second-layer C, which may not be the measured centre, were 2.01 eV too high (62%). Against 46 measured levels of main-group defects in bulk crystals, placed in the middle of such stacks' channels, HSE06 gave a value for 43, and was 0.13 eV off on average (7% of the gap). That missed our marks, but beat predicting no change between like cases. Against 24 measured levels of transition metals placed likewise, HSE06 was 0.18 eV off on average (13% of the gap). That passed our check. Against 9 measured levels in insulators, which are less surely assigned, HSE06 gave a value for 7, and was 0.54 eV off on average (8% of the insulator's calculated gap), mostly too low. That missed our marks, but beat predicting no change between like cases. Against 36 measured valence offsets at insulators, HSE06 was 0.73 eV off on average (36% of their size), mostly too low. That missed our marks, but beat predicting no change between like cases. HSE06's isotropic hyperfine couplings were a median of 22% from 9 measured ones. That missed our marks, but beat predicting no change between like cases. This stack's HSE06 barrier for holes from In₀.₅Ga₀.₅As into amorphous Al₂O₃, as a mean over its interfaces, is 0.50 eV (19%) under one laboratory's measurement. This stack's HSE06 barrier for electrons from the valence edge of In₀.₅Ga₀.₅As into amorphous Al₂O₃, as a mean over its interfaces, is 0.08 eV (2%) under the median of 2 laboratories' measurements. A 4×4 k-mesh moved r²SCAN's formation energies of seven defects by up to 0.03 eV (about 1%) in a stack on Si that is 12 Å wide, and a Si vacancy's by 0.18 eV (about 5%) in one of 11 Å. The search for forms had one round unless the method says two, and it can miss a lower one, above all in a glass. After one round, a harder search put some charge over 0.1 eV lower in r²SCAN in 18 of 70 random defects, by 0.55 eV on average (19% of those formation energies) and up to 1.3. After two, a third round did so in 8 of 50 others, by 0.47 eV on average (23% of those formation energies) and up to 1.0. A state with fewer than two unpaired electrons had our DFT code's light search for lower electronic states, and its standard one lowered none of 180 such states. In 139 defects, VASP's r²SCAN levels on the same structures differed by 0.02 eV on average (0.8% of the first layer's HSE06 gap). In 73 cases drawn at random, a wider search from another seed found a passivated form over 0.1 eV lower in r²SCAN for 21, by up to 3.44 eV (74% of its binding energy). In 69 cases, VASP's r²SCAN binding energy on the same structures differed by 0.03 eV on average (0.5%).", "notes": ["At a level outside the gap of In₀.₅Ga₀.₅As, one of the two charges would in time give its carrier to those bands. It stays at the defect here, since this thin cell's gap is wider or its own atoms hold it.", "With the passivant: In HSE06 these atoms have left their sites in the clean stack, by up to 3.0 Å: in charge +1, O116; in charge 0 and −1, Cl263. The energies and levels of such a charge include that rearrangement.", "With the passivant: The defect may have further levels in its own layer's wider gap, since a charge whose orbital lies in the bands of In₀.₅Ga₀.₅As can't be kept on it here.", "With the passivant: In charge 0 it lies 1.1 Å into the amorphous Al₂O₃ from interface 1, the upper cation-terminated (001) face of In₀.₅Ga₀.₅As under Al₂O₃.", "With the passivant: In charge −1 it lies 1.2 Å into the amorphous Al₂O₃ from interface 1, the upper cation-terminated (001) face of In₀.₅Ga₀.₅As under Al₂O₃."], "conventions": "Edges, levels and orbitals count from each functional's own valence edge of In₀.₅Ga₀.₅As, where that layer comes nearest to the bare defect. A built-in field makes that edge vary with depth, which moves any energy that changes the charge. A binding energy is what it takes to remove the passivant, and a reaction energy is negative where passivation gives energy off. An energy at an edge or at mid-gap has the Fermi level there in In₀.₅Ga₀.₅As, and each defect in its lowest held charge. Atoms keep their numbers in the clean stack, added ones follow those, and z runs across the layers. Each near atom is at its periodic image nearest the defect, so a bond may cross the cell's edge. An IAO charge is an atom's charge in our DFT code's intrinsic atomic orbitals.", "band_edges_eV": {"HSE06": {"In₀.₅Ga₀.₅As": {"valence": 0.0, "conduction": 0.52}, "amorphous Al₂O₃": {"valence": -2.36, "conduction": 3.08}}, "HISS": {"In₀.₅Ga₀.₅As": {"valence": 0.0, "conduction": 0.84}, "amorphous Al₂O₃": {"valence": -2.87, "conduction": 3.64}}, "TASK": {"In₀.₅Ga₀.₅As": {"valence": 0.0, "conduction": 0.83}, "amorphous Al₂O₃": {"valence": -1.89, "conduction": 4.22}}, "r²SCAN": {"In₀.₅Ga₀.₅As": {"valence": 0.0, "conduction": 0.19}, "amorphous Al₂O₃": {"valence": -1.74, "conduction": 2.63}}, "G₀W₀ from HSE06, in the bulk crystal, on HSE06's scale, with no like correction to the defect's levels": {"known_error": "G₀W₀'s edges aren't shown to be better than the hybrids'. It has no vertex terms or vibrations, its gap of Si is 1.41 eV, or 26% over the 1.12 measured at room temperature, and a start from r²SCAN made seven crystals' gaps 6 to 15% narrower.", "In₀.₅Ga₀.₅As": {"valence": -0.53, "conduction": 0.14}}}, "binding_energy_eV": {"against a free Cl atom": {"with both in charge +1": {"HSE06": 3.16, "HISS": 3.42}, "with both in charge 0": {"HSE06": 1.62, "HISS": 1.58, "r²SCAN": 2.01}, "with both in charge −1": {"HSE06": 4.36, "HISS": 4.58, "r²SCAN": 4.7}, "at the valence edge": {"HSE06": 2.83, "HISS": 3.15, "r²SCAN": 2.78}, "at mid-gap": {"HSE06": 2.57, "HISS": 2.73, "r²SCAN": 2.69}, "at the conduction edge": {"HSE06": 2.31, "HISS": 2.31, "r²SCAN": 2.59}}}, "reaction_energy_at_mid-gap_eV": {"exchanging atoms with Cl₂ molecules": {"HSE06": -1.26, "HISS": -1.53, "r²SCAN": -1.39}, "from HCl, giving off 1/2 H₂": {"HSE06": -0.28, "HISS": -0.51, "r²SCAN": -0.42}}, "effect on the gap of In₀.₅Ga₀.₅As": {"bare, it is neutral across the gap; with the passivant, it has the charge +1 across the gap, as a fixed charge or an ionised donor": ["HSE06", "HISS", "r²SCAN"], "bare, it is neutral across the gap; with the passivant, it has a deep level in the gap": ["TASK"]}, "lowest_held_charges_as_the_Fermi_level_rises_through_that_gap": {"bare": {"HSE06": ["0"], "HISS": ["0"], "TASK": ["0"], "r²SCAN": ["0"]}, "passivated": {"HSE06": ["+1"], "HISS": ["+1"], "TASK": ["+1", "−1"], "r²SCAN": ["+1"]}}, "charge_transition_levels_eV": {"bare": {"+2/+1, which are never the lowest together in HSE06": {"HSE06": -0.18, "HISS": 0.02, "TASK": -0.48}, "+2/0": {"HSE06": -0.26, "HISS": -0.13, "TASK": -0.5, "r²SCAN": -0.49}, "+1/0, which are never the lowest together in HSE06": {"HSE06": -0.33, "HISS": -0.27, "TASK": -0.53}, "0/−1, which are never the lowest together in HSE06": {"HSE06": 2.84, "HISS": 3.2, "TASK": 3.03, "r²SCAN": 2.59}, "0/−2": {"HSE06": 2.01, "HISS": 2.33, "TASK": 2.06, "r²SCAN": 1.76}, "−1/−2, which are never the lowest together in HSE06": {"HSE06": 1.18, "HISS": 1.46, "TASK": 1.09, "r²SCAN": 0.94}}, "passivated": {"+1/0, which are never the lowest together in HSE06": {"HSE06": 1.2, "HISS": 1.58, "TASK": 0.7, "r²SCAN": 0.78}, "+1/−1": {"HSE06": 0.65, "HISS": 0.89, "TASK": 0.27, "r²SCAN": 0.33}, "0/−1, which are never the lowest together in HSE06": {"HSE06": 0.1, "HISS": 0.2}}}, "agreement_of_the_functionals": {"spread_of_the_binding_energy_at_mid-gap": "0.16 eV, or 6% of HSE06's binding energy", "all_give_the_reaction_with_the_elements_one_sign": true}, "bare_at_mid-gap_in_HSE06": [{"charge": "0", "net_spin_moment_mu_B": 0, "atoms": [{"atom": "Al177", "bonds_angstrom": {"O235": 1.756, "O149": 1.792, "O173": 1.823, "O116": 1.865}, "bond_angles_degrees": [104.0, 107.6, 108.5, 111.3, 112.4, 112.9], "iao_charge": 1.32, "iao_charge_in_the_clean_stack": 1.35}, {"atom": "Ga104", "bonds_angstrom": {"O116": 1.964, "As95": 2.439, "As96": 2.629, "In103": 2.658}, "bond_angles_degrees": [90.0, 92.0, 111.1, 118.0, 119.3, 127.9], "iao_charge": 0.27, "iao_charge_in_the_clean_stack": 0.61}, {"atom": "In103", "bonds_angstrom": {"O115": 2.137, "Ga104": 2.658, "As93": 2.69, "As92": 2.722}, "bond_angles_degrees": [100.7, 101.2, 107.2, 109.8, 114.8, 121.4], "iao_charge": 0.43, "iao_charge_in_the_clean_stack": 0.8}, {"atom": "In99", "bonds_angstrom": {"O105": 2.091, "O111": 2.201, "As89": 2.592, "As96": 2.745}, "bond_angles_degrees": [87.2, 95.4, 104.3, 110.6, 112.8, 142.1], "iao_charge": 0.84, "iao_charge_in_the_clean_stack": 0.95}, {"atom": "O184", "bonds_angstrom": {"Al202": 1.703, "Al207": 1.795, "Al143": 2.068}, "bond_angles_degrees": [87.8, 124.8, 133.3], "iao_charge": -0.91, "iao_charge_in_the_clean_stack": -0.9}, {"atom": "Al130", "bonds_angstrom": {"O139": 1.743, "O176": 1.768, "O229": 1.789, "O182": 1.877}, "bond_angles_degrees": [95.2, 100.2, 101.7, 108.5, 125.0, 129.0], "iao_charge": 1.39, "iao_charge_in_the_clean_stack": 1.35}, {"atom": "O167", "bonds_angstrom": {"Al241": 1.783, "Al138": 1.888, "In101": 2.315}, "bond_angles_degrees": [99.6, 111.8, 133.8], "iao_charge": -0.87, "iao_charge_in_the_clean_stack": -0.89}, {"atom": "O149", "bonds_angstrom": {"Al177": 1.792, "Al138": 1.839, "Al233": 1.967}, "bond_angles_degrees": [114.4, 116.5, 124.6], "iao_charge": -0.89, "iao_charge_in_the_clean_stack": -0.9}], "distances_across_the_defect_angstrom": {"Ga104–In103": 2.66, "Al177–Ga104": 3.23, "Al177–In103": 4.09}, "new_bonds_angstrom": {"In101–O167": 2.32, "In103–Ga104": 2.66, "Al143–O184": 2.07, "O149–Al177": 1.79, "O209–Al233": 2.03}, "broken_bonds_angstrom": {"In99–O184": 2.82, "Al130–O167": 2.78, "O149–Al241": 3.04, "O167–Al210": 2.34, "O176–Al252": 3.02}, "largest_move_of_a_host_atom_angstrom": {"within 5 Å": 1.08, "beyond": 0.94}, "included_correction_for_periodic_images_eV": -0.08}], "passivated_in_HSE06": [{"charge": "+1", "net_spin_moment_mu_B": 0, "atoms": [{"atom": "Cl263", "bonds_angstrom": {"Ga104": 2.42, "In103": 2.485}, "bond_angles_degrees": [117.1], "iao_charge": -0.19}, {"atom": "As96", "bonds_angstrom": {"Ga104": 2.435, "Ga88": 2.469, "In83": 2.604}, "bond_angles_degrees": [88.0, 101.3, 104.9], "iao_charge": -0.22, "iao_charge_in_the_clean_stack": -0.18}, {"atom": "In99", "bonds_angstrom": {"O105": 2.073, "O111": 2.107, "O137": 2.294, "As89": 2.563}, "bond_angles_degrees": [80.3, 87.0, 98.8, 100.3, 116.2, 142.8], "iao_charge": 1.02, "iao_charge_in_the_clean_stack": 0.95}, {"atom": "O116", "bonds_angstrom": {"Al246": 1.748, "Ga104": 1.827, "In97": 2.444}, "bond_angles_degrees": [91.9, 130.5, 131.3], "iao_charge": -0.86, "iao_charge_in_the_clean_stack": -0.85}, {"atom": "Al177", "bonds_angstrom": {"O235": 1.742, "O149": 1.794, "O173": 1.806, "O209": 1.882}, "bond_angles_degrees": [87.0, 88.7, 104.2, 110.7, 121.6, 146.4], "iao_charge": 1.32, "iao_charge_in_the_clean_stack": 1.35}, {"atom": "O149", "bonds_angstrom": {"Al177": 1.794, "Al138": 1.803, "Al233": 1.967}, "bond_angles_degrees": [104.0, 117.3, 138.6], "iao_charge": -0.89, "iao_charge_in_the_clean_stack": -0.9}, {"atom": "Al241", "bonds_angstrom": {"O108": 1.774, "O256": 1.803, "O182": 1.811, "O167": 1.814}, "bond_angles_degrees": [88.9, 93.8, 100.8, 115.3, 126.4, 132.3], "iao_charge": 1.33, "iao_charge_in_the_clean_stack": 1.29}, {"atom": "Al207", "bonds_angstrom": {"O184": 1.727, "O162": 1.748, "O141": 1.76, "O136": 1.776}, "bond_angles_degrees": [93.8, 98.4, 104.0, 110.2, 117.3, 133.9], "iao_charge": 1.37, "iao_charge_in_the_clean_stack": 1.33}], "new_bonds_angstrom": {"In97–O116": 2.44, "In99–O137": 2.29, "In103–Cl263": 2.48, "Ga104–Cl263": 2.42, "O149–Al177": 1.79, "Al177–O209": 1.88}, "broken_bonds_angstrom": {"As96–In99": 3.4, "O116–Al177": 4.0, "O149–Al241": 2.8, "Al207–O209": 3.02}, "largest_move_of_a_host_atom_angstrom": {"within 5 Å": 1.56, "beyond": 0.71}, "included_correction_for_periodic_images_eV": 0.0, "near_atoms_angstrom": {"Cl263": [-1.06, 1.35, -0.74], "H114": [0.57, -2.92, -0.56], "O136": [0.91, 0.78, 2.85], "In103": [-2.67, -0.23, -1.77], "O115": [-3.12, -0.75, 0.25], "O184": [3.07, 0.17, 1.05], "O173": [-2.11, 1.61, 2.0], "Al207": [2.31, 1.42, 1.97], "As96": [1.56, 0.74, -2.99], "Al170": [-2.93, 0.03, 1.87], "O209": [-0.13, 3.14, 1.53], "Ga104": [0.29, 2.68, -2.24], "Al174": [-0.57, 1.79, 2.98], "O162": [2.5, 2.62, 0.7], "O229": [-2.14, -1.25, 2.83], "O182": [-0.44, -3.44, 1.92], "Al177": [-2.0, 3.3, 1.37], "O111": [3.58, -2.18, 0.27], "Al246": [1.27, 3.97, 0.58], "In99": [4.03, -0.66, -1.12], "O116": [1.03, 3.95, -1.15], "Ga88": [0.05, -0.44, -4.55], "O105": [4.31, 1.39, -1.28], "O235": [-3.34, 3.66, 0.32], "Al241": [-0.87, -4.92, 0.97], "O141": [3.28, 2.21, 3.21], "O108": [-1.22, -5.0, -0.77], "O167": [-2.61, -4.66, 1.43], "Al233": [-0.08, 4.68, 3.16], "O149": [-1.93, 4.71, 2.48], "O137": [-5.85, -0.72, 0.04], "In83": [2.84, 2.32, -4.61], "O256": [0.38, 5.67, 1.56], "As89": [4.72, -2.06, -3.15], "In97": [2.92, 5.47, -1.5], "Al138": [-3.0, -5.7, 3.05]}}, {"charge": "0", "net_spin_moment_mu_B": 1, "atoms": [{"atom": "Cl263", "bonds_angstrom": {"In103": 2.617}, "iao_charge": -0.35}, {"atom": "In99", "bonds_angstrom": {"O105": 2.092, "O111": 2.183, "As89": 2.61, "As96": 2.758}, "bond_angles_degrees": [86.9, 95.4, 103.2, 109.6, 112.2, 144.4], "iao_charge": 0.87, "iao_charge_in_the_clean_stack": 0.95}, {"atom": "O184", "bonds_angstrom": {"Al202": 1.702, "Al207": 1.801, "Al143": 2.019}, "bond_angles_degrees": [89.0, 123.7, 137.0], "iao_charge": -0.91, "iao_charge_in_the_clean_stack": -0.9}, {"atom": "Al130", "bonds_angstrom": {"O139": 1.746, "O176": 1.773, "O229": 1.789, "O182": 1.883}, "bond_angles_degrees": [94.8, 99.8, 101.8, 108.7, 124.3, 130.2], "iao_charge": 1.39, "iao_charge_in_the_clean_stack": 1.35}, {"atom": "O167", "bonds_angstrom": {"Al241": 1.787, "Al138": 1.892, "In101": 2.308}, "bond_angles_degrees": [99.0, 111.3, 132.9], "iao_charge": -0.87, "iao_charge_in_the_clean_stack": -0.89}, {"atom": "O149", "bonds_angstrom": {"Al177": 1.793, "Al138": 1.837, "Al233": 1.959}, "bond_angles_degrees": [115.0, 115.9, 125.6], "iao_charge": -0.89, "iao_charge_in_the_clean_stack": -0.9}, {"atom": "Al241", "bonds_angstrom": {"O108": 1.742, "O167": 1.787, "O256": 1.8, "O182": 1.831}, "bond_angles_degrees": [91.7, 102.2, 106.2, 117.2, 118.5, 120.8], "iao_charge": 1.31, "iao_charge_in_the_clean_stack": 1.29}, {"atom": "Al210", "bonds_angstrom": {"O113": 1.811, "O217": 1.883, "O176": 1.886, "O110": 1.951, "O134": 1.964}, "iao_charge": 1.28, "iao_charge_in_the_clean_stack": 1.27}], "new_bonds_angstrom": {"In101–O167": 2.31, "In103–Ga104": 2.91, "In103–Cl263": 2.62, "Al143–O184": 2.02, "O149–Al177": 1.79, "O209–Al233": 2.04}, "broken_bonds_angstrom": {"In99–O184": 2.79, "Al130–O167": 2.74, "O149–Al241": 2.99, "O167–Al210": 2.32, "O176–Al252": 2.99}, "largest_move_of_a_host_atom_angstrom": {"within 5 Å": 1.1, "beyond": 0.88}, "hirshfeld_spins": {"In103": 0.21, "Ga104": 0.18, "As92": 0.09}, "hyperfine_couplings_MHz": [{"atom": "In103", "isotope": "In-115", "isotropic": 1675.7, "principal_values": [1595.3, 1608.7, 1823.2]}, {"atom": "Ga104", "isotope": "Ga-69", "isotropic": 188.3, "principal_values": [134.4, 135.4, 295.1]}, {"atom": "As92", "isotope": "As-75", "isotropic": 197.0, "principal_values": [165.4, 169.5, 256.1]}, {"atom": "As95", "isotope": "As-75", "isotropic": 17.8, "principal_values": [-11.7, -9.0, 74.2]}], "localised_orbitals": [{"eV": 0.69, "spin": "down", "filling": 0.0, "share_on_the_near_atoms": 0.52, "largest_shares": {"In103": 0.18, "Ga104": 0.16, "Cl263": 0.09, "As92": 0.08}}], "included_correction_for_periodic_images_eV": -0.03}, {"charge": "−1", "net_spin_moment_mu_B": 0, "atoms": [{"atom": "Cl263", "bonds_angstrom": {"In103": 2.623}, "iao_charge": -0.4}, {"atom": "As92", "bonds_angstrom": {"Ga100": 2.439, "Ga84": 2.484, "In87": 2.616}, "bond_angles_degrees": [96.9, 101.7, 102.3], "iao_charge": -0.22, "iao_charge_in_the_clean_stack": -0.18}, {"atom": "In103", "bonds_angstrom": {"O115": 2.111, "Ga104": 2.611, "Cl263": 2.623, "As93": 2.664}, "bond_angles_degrees": [83.3, 84.0, 94.3, 107.7, 121.6, 129.8], "iao_charge": 0.47, "iao_charge_in_the_clean_stack": 0.8}, {"atom": "In99", "bonds_angstrom": {"O105": 2.106, "O111": 2.214, "As89": 2.637, "As96": 2.722}, "bond_angles_degrees": [87.7, 92.8, 100.0, 108.7, 109.6, 149.8], "iao_charge": 0.85, "iao_charge_in_the_clean_stack": 0.95}, {"atom": "O184", "bonds_angstrom": {"Al202": 1.695, "Al207": 1.792, "Al143": 2.003}, "bond_angles_degrees": [89.7, 124.9, 138.3], "iao_charge": -0.91, "iao_charge_in_the_clean_stack": -0.9}, {"atom": "Al130", "bonds_angstrom": {"O139": 1.748, "O176": 1.772, "O229": 1.792, "O182": 1.878}, "bond_angles_degrees": [94.9, 100.2, 102.0, 109.1, 122.4, 130.6], "iao_charge": 1.39, "iao_charge_in_the_clean_stack": 1.35}, {"atom": "O167", "bonds_angstrom": {"Al241": 1.782, "Al138": 1.874, "In101": 2.334}, "bond_angles_degrees": [98.5, 112.3, 133.2], "iao_charge": -0.88, "iao_charge_in_the_clean_stack": -0.89}, {"atom": "O149", "bonds_angstrom": {"Al177": 1.798, "Al138": 1.84, "Al233": 1.958}, "bond_angles_degrees": [115.1, 115.9, 124.8], "iao_charge": -0.89, "iao_charge_in_the_clean_stack": -0.9}], "new_bonds_angstrom": {"In101–O167": 2.33, "In103–Ga104": 2.61, "In103–Cl263": 2.62, "Al143–O184": 2.0, "O149–Al177": 1.8, "O209–Al233": 2.03}, "broken_bonds_angstrom": {"As92–In103": 3.14, "In99–O184": 2.81, "Al130–O167": 2.73, "O149–Al241": 3.01, "O167–Al210": 2.35, "O176–Al252": 3.0}, "largest_move_of_a_host_atom_angstrom": {"within 5 Å": 1.09, "beyond": 0.9}, "included_correction_for_periodic_images_eV": -0.05}], "higher_forms_with_the_passivant": {"charge +1": {"HSE06": [{"eV_higher": 0.18, "net_spin_moment_mu_B": 0, "new_bonds_angstrom": {"In97–O116": 2.47, "In101–O167": 2.33, "In103–Cl263": 2.57, "Ga104–Cl263": 2.41, "O149–Al177": 1.74, "O209–Al233": 2.17}, "broken_bonds_angstrom": {"In101–O235": 3.22, "O116–Al177": 4.31, "Al130–O167": 2.73, "O149–Al241": 3.11, "O167–Al210": 2.43, "O176–Al252": 3.01}}], "r²SCAN": [{"eV_higher": 0.14, "net_spin_moment_mu_B": 0, "new_bonds_angstrom": {"In97–O116": 2.46, "In101–O167": 2.33, "In103–Cl263": 2.58, "Ga104–Cl263": 2.41, "O149–Al177": 1.74, "Al177–Cl263": 2.64}, "broken_bonds_angstrom": {"In101–O235": 3.2, "O116–Al177": 4.3, "Al130–O167": 2.73, "O149–Al241": 3.11, "O165–Al213": 2.66, "O167–Al210": 2.44, "O176–Al252": 3.01}}, {"eV_higher": 0.31, "net_spin_moment_mu_B": 0, "new_bonds_angstrom": {"In101–O167": 2.3, "In103–Cl263": 2.53, "Ga104–Cl263": 2.33, "Al143–O184": 2.04, "O149–Al177": 1.8, "O209–Al233": 2.06}, "broken_bonds_angstrom": {"In99–O184": 2.82, "Al130–O167": 2.75, "O149–Al241": 2.98, "O176–Al252": 2.93}}, {"eV_higher": 0.68, "net_spin_moment_mu_B": 0, "new_bonds_angstrom": {"In99–O137": 2.35, "In103–Cl263": 2.49, "Ga104–Cl263": 2.36, "O149–Al177": 2.0, "Al177–O209": 1.97, "O209–Al233": 1.99}, "broken_bonds_angstrom": {"As96–In99": 3.29, "Al207–O209": 2.66}}]}, "charge 0": {"HSE06": [{"net_spin_moment_mu_B": 1, "new_bonds_angstrom": {"In99–O137": 2.21, "In103–Ga104": 2.93, "In103–Cl263": 2.55, "Al143–O184": 2.0, "O149–Al177": 1.81, "O209–Al233": 2.07}, "broken_bonds_angstrom": {"As96–In99": 3.73, "In99–O184": 3.0, "O149–Al241": 2.83, "O176–Al252": 2.73}}], "r²SCAN": [{"eV_higher": 0.19, "net_spin_moment_mu_B": 1, "new_bonds_angstrom": {"In99–O137": 2.22, "In103–Ga104": 2.88, "In103–Cl263": 2.56, "Al143–O184": 2.01, "O149–Al177": 1.81, "O209–Al233": 2.07}, "broken_bonds_angstrom": {"As96–In99": 3.71, "In99–O184": 2.99, "O149–Al241": 2.85, "O176–Al252": 2.75}}, {"eV_higher": 0.4, "net_spin_moment_mu_B": 1, "new_bonds_angstrom": {"In101–O167": 2.32, "In103–Cl263": 2.48, "Ga104–Cl263": 2.42, "Al143–O184": 2.01, "O149–Al177": 1.8, "O209–Al233": 2.05}, "broken_bonds_angstrom": {"In99–O184": 2.95, "Al130–O167": 2.75, "O149–Al241": 3.0, "O176–Al252": 2.93}}, {"eV_higher": 0.8, "net_spin_moment_mu_B": 1, "new_bonds_angstrom": {"In101–O167": 2.29, "In103–Cl263": 2.58, "Ga104–Cl263": 2.27, "Al143–O184": 2.13, "O149–Al177": 1.81, "O209–Al233": 2.05}, "broken_bonds_angstrom": {"As92–In103": 4.5, "In99–O184": 2.78, "Al130–O167": 2.75, "O149–Al241": 3.03, "O165–Al213": 2.56, "O167–Al210": 2.41, "O176–Al252": 2.92}}, {"eV_higher": 1.01, "net_spin_moment_mu_B": 1, "new_bonds_angstrom": {"In103–Cl263": 2.5, "Al177–O209": 2.1, "Al177–Cl263": 2.35}}]}, "charge −1": {"HSE06": [{"eV_higher": 0.06, "net_spin_moment_mu_B": 0, "new_bonds_angstrom": {"In99–Cl263": 2.64, "In103–Ga104": 2.64, "Al143–O184": 1.99, "O149–Al177": 1.81, "O209–Al233": 2.05}, "broken_bonds_angstrom": {"In99–O184": 2.74, "O149–Al241": 2.9, "O176–Al252": 2.68}}], "r²SCAN": [{"eV_higher": 0.09, "net_spin_moment_mu_B": 0, "new_bonds_angstrom": {"In103–Ga104": 2.61, "In103–Cl263": 2.66, "Al143–O184": 2.02, "O149–Al177": 1.81, "O209–Al233": 2.06}, "broken_bonds_angstrom": {"As92–In103": 3.15, "In99–O184": 2.73, "O149–Al241": 2.9, "O176–Al252": 2.68}}]}}, "run_times": ["r²SCAN relaxation in our DFT code, 25 runs (261 to 262 atoms): 176 to 4,405 s each on 16 vCPUs (AMD EPYC, Intel Xeon, Intel Xeon 6975P-C, Intel Xeon Platinum 8259CL).", "search of the defect's forms with the learned potential PET-MAD, 4 runs (261 to 262 atoms): 492 to 599 s each on 16 vCPUs (AMD EPYC, Intel Xeon).", "r²SCAN single point with a search for lower states in our DFT code, 5 runs (261 to 262 atoms): 114 to 734 s each on 32 vCPUs (AMD EPYC, Intel Xeon).", "r²SCAN rough single points on the proposed forms in our DFT code, 11 runs (261 to 262 atoms): 36 to 366 s each on 16 vCPUs (AMD EPYC, AMD EPYC 9755, Intel Xeon 6975P-C).", "relaxations with a learned potential, and not DFT, 14 runs (261 to 262 atoms): 5 to 18 s each on one shared H100.", "HSE06 relaxation in our DFT code, 8 runs (261 to 262 atoms): 321 to 1,384 s each on 32 vCPUs (AMD EPYC, AMD EPYC 9755).", "HSE06 single point with a search for lower states in our DFT code (262 atoms): 55 s on one H200.", "HSE06 single point with a search for lower states in our DFT code, 8 runs (261 to 262 atoms): 54 to 107 s each on one H100.", "HISS single point with a search for lower states in our DFT code, 9 runs (261 to 262 atoms): 68 to 122 s each on one H100.", "TASK single point with a search for lower states in our DFT code, 6 runs (261 to 262 atoms): 143 to 269 s each on 32 vCPUs (AMD EPYC, Intel Xeon).", "r²SCAN relaxation in our DFT code, 23 runs (262 atoms): 14 to 29 s each on one H100.", "r²SCAN single point with a search for lower states in our DFT code, 4 runs (262 atoms): 15 to 18 s each on one H100.", "HSE06 relaxation in our DFT code, 6 runs (262 atoms): 24 to 40 s each on one H100.", "TASK single point with a search for lower states in our DFT code, 3 runs (262 atoms): 16 to 19 s each on one H100."]}